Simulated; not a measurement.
{"formula": "Li2NiNpO6", "space_group": "P1", "property": "refractive index and optical absorption", "method": {"name": "r²SCAN+U by independent particles, moved to HSE06's gap, without excitons, local fields, phonons or spin–orbit coupling", "program": "dft", "known_error": "We have no test on magnets, and in our tests on 54 other crystals with direct gaps over 1.2 eV, it missed the refractive index measured below the gap by 3% on average."}, "notes": ["Spin–orbit coupling, which is left out, narrows the band gap by an estimated 0.06 eV, and may move the onsets by as much.", "HSE06 can hold up moments and open a false gap in a compound that is really a metal, as many with one d electron or a mixed valence are.", "The onsets share the error of HSE06's gap. In our tests on 44 magnetic insulators of 3d metals, HSE06 missed the measured gap, mostly an edge of absorption, by 0.7 eV on average, and was usually too wide.", "Coordinates of k are in the reciprocal axes of the conventional cell.", "The remaining notes are on the crystal's structure and ground state.", "In our tests on oxides, the gap in r²SCAN with a U missed measured ones by 0.5 eV on average, and was about as often too wide as too narrow.", "r²SCAN+U can choose the wrong magnetic order, or give one to a crystal that really has none."], "caution": "Some of these results are doubtful; see the notes after them.", "values": {"refractive_index_at_long_wavelengths": 2.63, "electronic_permittivity": 6.91, "refractive_index_at_589_nm": 3.27, "refractive_index_at_589_nm_by_polarisation": {"nearly perpendicular to the ac plane": 2.65, "at 33° from c": 3.47, "at 32° from a": 3.6}, "birefringence_at_long_wavelengths": 0.351, "birefringence_at_589_nm": 0.957, "abbe_number": null, "onset_of_direct_absorption_at_1_per_μm_eV": 1.87, "onset_above_band_gap_eV": 0.18, "onset_of_direct_absorption_at_10_per_μm_eV": 2.24, "direct_absorption_at_589_nm_per_μm": 2.0, "efficiency_of_an_ideal_solar_cell_0.5_μm_thick_by_direct_absorption_percent": 23.3}, "structure": {"cell": {"a": 5.082, "b": 5.114, "c": 5.394, "alpha": 61.64, "beta": 89.45, "gamma": 61.98}, "sites": [["Li", "1a", 0, 0, 0], ["Li", "1a", 0.4475, 0.0329, 0.4804], ["Ni", "1a", 0.2574, 0.4422, 0.8565], ["Np", "1a", 0.7555, 0.4461, 0.3555], ["O", "1a", 0.0405, 0.2899, 0.1175], ["O", "1a", 0.1384, 0.3029, 0.6333], ["O", "1a", 0.3743, 0.551, 0.1079], ["O", "1a", 0.5013, 0.5715, 0.6193], ["O", "1a", 0.6572, 0.9193, 0.1313], ["O", "1a", 0.8564, 0.973, 0.6059]], "relaxed_in": "r²SCAN+U (U = 2.4 eV on Ni)", "starting_structure": "a calculated one from the Alexandria database"}, "ground_state": {"method": "r²SCAN+U", "program": "dft", "energy_above_hull_meV_per_atom": 114, "magnetic_order": "ferromagnetic"}, "notes_on_the_results": {"notes": ["Every transition is moved up by 1.18 eV, which makes the least direct gap 1.70 eV, as in HSE06. That is also its band gap.", "The transition across r²SCAN+U's least direct gap, at the zone-boundary point k = (0.5, 0.5, 0), is forbidden or nearly so: its Kane energy 2|p|²/m is under 0.01 eV. No transition at that point up to 3.0 eV higher has a mean Kane energy of 1 eV.", "Some polarisation reaches 1 per μm at 1.75 eV, and at 2.16 eV all of them do, a spread of 0.40 eV. The first polarisation lies at 54° from c and the last at 52° from b, 82° apart.", "Up to 9 eV, the mean ε₂, smoothed by 0.1 eV, has peaks of 5.7 at 3.0 eV, 6.7 at 3.9 eV and 6.6 at 5.8 eV.", "Light of 589 nm lies above the direct gap, so the index there is the real part of a complex one, which we haven't tested and which can change fast with the wavelength. The mean index rises by 0.1323 from 656 to 486 nm, for an Abbe number of 17.3, which doesn't count, since the crystal absorbs at or near those wavelengths.", "Sunlight (AM1.5G) offers 22.5 mA/cm² above the band gap of 1.70 eV, of which a film 500 nm thick on a mirror, with no reflection at its front, absorbs 18.1. With only the radiative loss of a perfect absorber with that gap, a film's efficiency would be 23.3%. That is as uncertain as the absorption near the edge.", "The shift exceeds the gap that it corrects, so the strength of the absorption near the edge is uncertain. Where that absorption is strong, the index is uncertain too, even at long wavelengths. In a magnet one shift for all transitions is crude, and those within an ion's own shell, which colour many such crystals, are missing. If p, d or f levels of Np form a band edge, spin–orbit coupling mixes them, which can brighten a weak or forbidden transition, though not one that parity forbids, and can shrink the spread between polarisations. r²SCAN+U misplaces the f levels of Np, so the transitions from or to them are unreliable."]}, "run_times": {"this_property": ["HSE06 single point (10 atoms, 4×4×4 k-mesh, spin-polarised): 2.6 min on 16 vCPUs (Intel Xeon).", "r²SCAN+U single point with independent-particle optics, 2 runs (10 atoms, 384 k-points, spin-polarised): 1.7 min (1 k-point for the optics, 30 empty bands) and 8.4 min (43 empty bands, k·p interpolation between the k-points) on 16 vCPUs (Intel Xeon).", "Together these used 3.4 vCPU-hours."]}}